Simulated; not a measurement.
{"fragment": "ScCl3", "formula": "ScCl3", "covered_by": "Sc*, 12 in the cell, or 10.3 a nm²", "face": "Al₃Sc(111)", "about": "Part of a network of reactions for the thermal atomic layer deposition of Al3Sc on itself. The slab was cut from the crystal at rev-vdW-DF2's lattice (a = 4.094 Å), and is 7.3 Å thick, with its lowest 50% of atoms held and Al and Sc outermost. In rev-vdW-DF2 it had the lowest surface energy of 9 endings of 5 low-index faces that aren't polar, each in its smallest cell, at chemical potentials midway between those of the film's equilibria with its two neighbouring solids. In rev-vdW-DF2's tests of this slab with Cl, CO and an adatom, a finer k-mesh than the energies' moved an energy of adsorption by up to 0.03 eV (2.3%), a wider cell (where the site was the same) by 0.04 eV (2.8%), and more held layers by 0.11 eV (7.6%), where the percentages are of those energies' mean size.", "method": "Plane-wave PAW DFT in our DFT code. rev-vdW-DF2 made the structures and vibrations, from starts that learned potentials proposed, and r²SCAN+rVV10, optB88-vdW and RPBE are single points on those structures. optB88-vdW is close kin to rev-vdW-DF2, so their agreement shows little. RPBE has no dispersion, so it binds large fragments too weakly, to the slab and to each other. A star marks what is adsorbed. Energies are electronic, with no zero-point energy unless they say so. PET-MAD ran with D3 dispersion. The slab is Al48Sc16, with its lowest 32 atoms held, in a cell of 1.16 nm² by 25 Å, with a dipole correction. Its k-mesh is 2×2 shifted for structures and 3×3 shifted for energies, which are extrapolated from a Gaussian smearing of 0.2 eV. Each energy had a search for lower electronic states. rev-vdW-DF2's also tested for a magnet, and the other methods have spin only where it found one. But r²SCAN+rVV10, which favours magnets, was tried with spin on this layer in any case. In a bond or a structure the slab's atoms are marked (s) and the layer's (l), and z is from the slab's highest atom under the layer alone. Atoms count as bonded within 1.22 times the sum of their covalent radii plus 0.1 Å, and hollows of different stacking aren't told apart. Wavenumbers are with the slab held still, so by the reduced mass the stretch of a bond to one of its atoms is too low, by up to about half where that atom is much the lighter. The layer is held still too, so the stretch of a heavy atom's bond to one of its light atoms can be several times too low. The layer serves as the surface. Its atoms stay near their places in the lowest arrangement found in which all touch the slab, and none of the slab's moves by over about 1.8 Å. Each energy is taken against that layer alone. Whatever the equation names is added to the whole layer. Whether such a layer would form, or last at a process's temperature, isn't tested here.", "the_layer_alone_in_rev-vdW-DF2": {"copies_by_their_bonds": {"Sc to 3 Al": 8, "Sc to 1 Sc": 4}, "contacts_of_bonding_length_between_copies": {"Sc–Sc": 36}}, "known_errors": ["Against 9 binding energies of H, O and small molecules on Ru, Rh and Ir, derived from measurements, the mean absolute error was 0.33 eV (29% of the mean size) in rev-vdW-DF2, 0.49 (43%) in r²SCAN+rVV10, 0.33 (29%) in optB88-vdW and 0.29 (25%) in RPBE. In rev-vdW-DF2, all of them were too strong. RPBE's error is mostly that of NH₃ and two alkanes, which it binds too weakly or not at all. In rev-vdW-DF2, 7 differences between them of over 0.2 eV (0.61 on average) were 25% off, and 100% had the right sign. So rev-vdW-DF2 missed our pass mark (0.2 eV and 25%, with differences under 50% off and 85% right in sign). Trends between faces are barely tested. No measured case had a halogen, a precursor or a large ligand, or was on Mo or a compound.", "In all 26 whole reactions that were checked against tabulated enthalpies (of metal halides, carbonyls and RuO₄), all four methods put the way from the gaseous precursor to the film too far uphill, by a mean 1.6 to 1.9 eV a molecule (47% to 57% of the mean size). Their spread doesn't show this error, and how it's shared among the steps is unknown.", "That check is of clean faces. Among spectators only two values were checked, water's binding among O on Ru and CO's barrier to burning among O on Rh (with 0.44 of a layer, against the measured 0.5), and the mean absolute error was 0.18 eV (20% of the mean size) in rev-vdW-DF2, 0.33 (37%) in r²SCAN+rVV10, 0.18 (21%) in optB88-vdW and 0.27 (30%) in RPBE. These are too few for a pass.", "A lower arrangement may exist. A fragment that is no step's reactant has seldom had such a start.", "Of 161 random states and tops on covered faces, a search twice as long from another seed found one lower by over 0.1 eV for 29 (18%), by 1.12 eV at most, and only a higher one for 25. It found one for 1 of the 2 that had none.", "In 14 random cases with no spin in the narrower cells, VASP's r²SCAN+rVV10 gave the saddles' heights over their two ends within 0.008 eV of this program's on average (1.0% of their mean size), and 0.04 eV at worst."], "search": "The learned potential PET-MAD relaxed 112 starts, and then 64 changes to the lowest. The starts brought the free molecule down onto the layer, and as that could bond its centre to the surface, 48 more were docked. Another learned potential relaxed the lowest again, with more starts. DFT relaxed 2 of the proposed structures.", "reaction": "ScCl3(g) → ScCl3*", "its_energy_eV": {"covered": {"rev-vdW-DF2": -4.29, "r²SCAN+rVV10": -4.51, "optB88-vdW": -4.41, "RPBE": -3.52, "range": "0.99 eV, 24% of their mean size (0.22 eV without RPBE)", "signs": "agree"}, "clean": {"rev-vdW-DF2": -2.97, "r²SCAN+rVV10": -3.12, "optB88-vdW": -3.06, "RPBE": -1.82}}, "rise_from_the_clean_face_eV": {"rev-vdW-DF2": -1.32, "r²SCAN+rVV10": -1.39, "optB88-vdW": -1.35, "RPBE": -1.7, "range": "0.38 eV, 26% of their mean size (0.07 eV without RPBE)", "signs": "agree"}, "in_rev-vdW-DF2": {"bonded": "Sc to 4 Sc; Cl to 1 Sc (×3)", "bonded_on_the_clean_face": "Sc to 3 Al; Cl to 1 Sc (×3)", "bonds_to_the_slab_Å": {"Sc1–Sc(l)": [2.9, 3.44, 3.44, 3.45], "Cl2–Sc(l)": [2.48], "Cl3–Sc(l)": [2.48], "Cl4–Sc(l)": [2.48]}, "own_bonds_Å": {"Sc1–Cl2": 2.49, "Sc1–Cl3": 2.49, "Sc1–Cl4": 2.49}, "bader_charge_e": -1.1, "bader_charges_e": {"Sc1": 1.16, "Cl2": -0.75, "Cl3": -0.75, "Cl4": -0.75}, "work_function_eV": {"the_layer_alone": 3.72, "with_it": 4.09}, "wavenumbers_cm-1": "47 48 49 83 84 149 186 188 188 254 285 286", "structure_Å": "Sc1 0.00 0.00 4.98; Cl2 0.00 2.38 5.72; Cl3 2.06 -1.19 5.71; Cl4 -2.06 -1.19 5.72; Sc(l) -0.01 0.01 2.08; Sc(l) 0.00 3.02 3.32; Sc(l) 2.61 -1.50 3.31; Sc(l) -2.61 -1.50 3.32"}, "doubts": ["Some of these results are doubtful; see the notes after them."], "notes_on_the_results": {"doubts": ["ScCl3* has a moment in r²SCAN+rVV10 that differs from rev-vdW-DF2's by over 2 μB, so that energy may include the slab's own magnetism.", "On PET-MAD 38 of 112 starts of ScCl3* broke up, so it may split as it lands. Its state is only the lowest that stayed whole.", "The layer alone has a moment in r²SCAN+rVV10 that differs from rev-vdW-DF2's by over 2 μB, so that energy may include the slab's own magnetism."]}, "run_times": ["a search for a fragment's layers with the learned potential PET-MAD (84 atoms): 1,214 s on 16 vCPUs (AMD EPYC).", "anneals by molecular dynamics, and relaxations with a learned potential, and not DFT (76 atoms): 94 s on one shared H100.", "relaxations with a learned potential, and not DFT, 2 runs (76 to 80 atoms): 1 to 20 s each on one shared H100.", "rev-vdW-DF2 relaxation of a slab in our DFT code, 7 runs (76 to 80 atoms): 102 to 462 s each on 16 vCPUs (AMD EPYC, Intel Xeon).", "rev-vdW-DF2 single point on a slab in our DFT code, with a search for lower electronic states, 3 runs (76 to 80 atoms): 28 to 437 s each on 16 vCPUs (AMD EPYC, Intel Xeon).", "a search for a fragment's poses with the learned potential PET-MAD (80 atoms): 1,073 s on 16 vCPUs (Intel Xeon).", "r²SCAN+rVV10 single point on a slab in our DFT code, with a search for lower electronic states, 4 runs (76 to 80 atoms): 121 to 2,133 s each on 16 vCPUs (AMD EPYC, Intel Xeon).", "optB88-vdW single point on a slab in our DFT code, with a search for lower electronic states, 2 runs (76 to 80 atoms): 53 to 58 s each on 16 vCPUs (AMD EPYC).", "RPBE single point on a slab in our DFT code, with a search for lower electronic states, 2 runs (76 to 80 atoms): 20 to 32 s each on 16 vCPUs (AMD EPYC).", "rev-vdW-DF2 force constants of an adsorbate by finite differences in our DFT code (80 atoms): 1,046 s on 16 vCPUs (Intel Xeon)."]}